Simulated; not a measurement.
{"formula": "HfAl3", "space_group": "Pm-3m", "property": "surface energy and work function", "of": {"face": "(1 1 0)", "termination": "half a plane of HfAl, with 2 Al at 1.44 Å beneath it as cut"}, "method": {"name": "r²SCAN on a slab", "program": "dft", "known_error": "In our r²SCAN tests, work functions were 0.2 eV too low on average and up to 0.7 (37 faces of 16 crystals), and five elements' mean surface energies within 21% of measurement; compounds' are untested."}, "notes": ["The surface stress is rough: in our test on one face of a metal, it went from 0.8 to 1.9 N/m with the mesh and the thickness.", "The cut leaves half of one plane on each side, and a face that ends in a whole plane can have very different values.", "The cut breaks 25.7 Al–Al (2.87 Å) and 25.7 Hf–Al (2.87 Å) bonds per nm², for the two new faces together.", "The slab is bare and stoichiometric. A learned potential (PET-OMat) chose its cut and starting positions, from which r²SCAN relaxed it. A reconstruction may have been missed, and no other thickness was tried.", "The values leave out spin–orbit coupling."], "caution": "The crystal's structure or ground state is in some doubt; see the notes after the results.", "values": {"surface_energy_J_per_m2": 1.46, "work_function_eV": 4.08, "tensile_surface_stress_averaged_over_directions_N_per_m": 2.3, "outer_atoms_move_out_from_slab_middle_A": {"Hf": -0.18, "Al": 0.03}}, "structure": {"cell": {"a": 4.062}, "sites": [["Hf", "1a", 0, 0, 0], ["Al", "3c", 0, 0.5, 0.5]], "relaxed_in": "r²SCAN", "starting_structure": "a calculated one from the Open Quantum Materials Database", "slab": {"atoms": 40, "thickness_A": 14.4, "surface_cell": {"a": 5.74, "b": 8.12, "gamma": 90.0}}}, "ground_state": {"method": "r²SCAN", "program": "dft", "energy_above_hull_meV_per_atom": 30, "magnetic_order": "none"}, "notes_on_the_results": {"notes": ["Another cut of this face gives 1.6 J/m², as the mean of its two sides.", "Another cut of this face gives 1.54 J/m².", "The remaining notes are on the crystal's structure and ground state.", "The crystal lies 30 meV per atom above another structure of this formula, one from the Materials Project in space group I4/mmm."]}, "run_times": {"this_property": ["The learned potential PET-OMat, first guess at the structure, which DFT may not use (4 atoms): 10 s on 4 vCPUs (AMD EPYC).", "The learned potential PET-OMat, screening and relaxations of candidate slabs, 3 runs (at most 112 atoms): from 30 s (1 face) to 65 s (8 faces) on 16 vCPUs, summing to 2.2 min.", "r²SCAN relaxation in a fixed cell (28 atoms, 49 k-points, cell with vacuum, 5 steps): 52 s on 4 vCPUs (Intel Xeon Platinum 8259CL).", "r²SCAN single point, 2 runs: 17 s (4 atoms, 2,800 k-points) and 29 s (28 atoms, 100 k-points, cell with vacuum) on 4 vCPUs (Intel Xeon).", "r²SCAN relaxation in a fixed cell, 4 runs (cell with vacuum): from 16 s (16 atoms, 81 k-points, 4 steps) to 47 s (40 atoms, 35 k-points, 5 steps) on 16 vCPUs, summing to 2.0 min.", "r²SCAN single point, 4 runs: from 16 s (4 atoms, 3,136 k-points) to 58 s (16 atoms, 196 k-points, cell with vacuum) on 4 vCPUs (Intel Xeon), summing to 2.8 min.", "r²SCAN single point, 3 runs (cell with vacuum): from 31 s to 80 s (both of those: 40 atoms, 70 k-points) on 16 vCPUs, summing to 2.4 min.", "Together these used 2.1 vCPU-hours.", "These runs were for 5 cuts of its faces together."]}}